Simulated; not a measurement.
{"formula": "Mn5Co6Ga", "space_group": "Cmmm", "property": "surface energy and work function", "of": {"face": "(0 0 1)", "terminations": ["Mn2Ga, with 3 Co at 1.45 Å beneath it as cut", "3 Co, with 3 Mn at 1.40 Å beneath it as cut"]}, "method": {"name": "r²SCAN on a slab", "program": "dft", "known_error": "In our r²SCAN tests on four faces of Fe and Ni, work functions were 0.25 to 1.0 eV too low, and Fe's mean surface energy matched measurement; other magnets' are untested."}, "notes": ["The slab was started in the crystal's magnetic order, and no other was tried at the face.", "The surface stress is rough: in our test on one face of a metal, it went from 0.8 to 1.9 N/m with the mesh and the thickness.", "The moments are sizes, for each element's outermost atoms, however deep those lie. Each is within a sphere whose radius is about 0.4 of its atom's shortest bond, so a change in that bond at the face changes the value by that alone.", "The slab's two sides differ, so its energy and stress are their means, and any pair of numbers is in the order of the terminations.", "The slab is bare and stoichiometric. A learned potential (PET-OMat) chose its cut and starting positions, from which r²SCAN relaxed it, with its middle held. A reconstruction may have been missed, and no other thickness was tried.", "The remaining notes are on the crystal's structure and ground state.", "r²SCAN puts the magnetic metals Cr, Fe and Co too low in energy beside many of their compounds, so one that has been made can seem unstable, most of all where that element is among its competing phases.", "r²SCAN can give a metal moments that are too large, or that the real one lacks, and can choose the wrong order.", "r²SCAN's large moments on Mn made several metals' volumes over 5% too large in our tests."], "structure": {"cell": {"a": 4.006, "b": 12.036, "c": 5.69}, "sites": [["Mn", "2a", 0, 0, 0], ["Mn", "4i", 0, 0.333, 0], ["Mn", "4j", 0, 0.3352, 0.5], ["Co", "4l", 0, 0.5, 0.2423], ["Co", "8n", 0, 0.1683, 0.2476], ["Ga", "2d", 0, 0, 0.5]], "relaxed_in": "r²SCAN", "starting_structure": "a calculated one from the Alexandria database", "slab": {"atoms": 24, "thickness_A": 11.4, "surface_cell": {"a": 4.01, "b": 6.34, "gamma": 108.4}}}, "values": {"mean_surface_energy_J_per_m2": 2.14, "work_function_eV": [3.91, 4.0], "mean_tensile_surface_stress_averaged_over_directions_N_per_m": 1.4, "outer_atoms_move_out_from_slab_middle_A": [{"Mn": 0.04, "Ga": -0.06}, {"Co": 0.17}], "moment_within_spheres_of_topmost_atoms_μB": [{"Mn": 3.74, "Co": 1.33}, {"Mn": {"least": 3, "greatest": 3.37}, "Co": 2.11}], "their_moment_within_spheres_in_the_crystal_μB": [{"Mn": 3.02, "Co": 1.04}, {"Mn": 2.92, "Co": 1.04}]}, "ground_state": {"method": "r²SCAN", "program": "dft", "energy_above_hull_meV_per_atom": 53, "magnetic_order": "ferromagnetic"}, "notes_on_the_results": {"notes": ["The cut breaks 33.2 Mn–Co (2.47 Å), 16.6 Co–Ga (2.48 Å), 8.3 Co–Co (2.87 Å), 8.3 Mn–Mn (2.84 Å) and 4.1 Mn–Ga (2.84 Å) bonds per nm², for the two new faces together."]}, "run_times": {"this_property": ["The learned potential PET-OMat, first guess at the structure, which DFT may not use (12 atoms): 14 s on 4 vCPUs (Intel Xeon).", "The learned potential PET-OMat, screening and relaxations of candidate slabs, 3 runs (at most 96 atoms): from 21 s (1 face) to 2.9 min (13 faces) on 16 vCPUs, summing to 4.3 min.", "r²SCAN relaxation in a fixed cell (24 atoms, 63 k-points, spin-polarised, cell with vacuum, 6 steps): 4.0 min on 4 vCPUs (Intel Xeon 6975P-C).", "r²SCAN relaxation in a fixed cell (24 atoms, 81 k-points, spin-polarised, cell with vacuum, 8 steps): 1.8 min on 16 vCPUs (Intel Xeon 6975P-C).", "r²SCAN single point, 3 runs (spin-polarised): from 2.0 min (12 atoms, 2,352 k-points) to 4.3 min (24 atoms, 140 k-points, cell with vacuum) on 4 vCPUs, summing to 8.5 min.", "r²SCAN single point, 2 runs (spin-polarised): 2.1 min (24 atoms, 196 k-points, cell with vacuum) and 2.1 min (12 atoms, 1,650 k-points) on 16 vCPUs.", "r²SCAN relaxation in a fixed cell (72 atoms, 21 k-points, spin-polarised, cell with vacuum, 6 steps): 3.1 min on 16 vCPUs (AMD EPYC).", "r²SCAN single point (72 atoms, 50 k-points, spin-polarised, cell with vacuum): 3.3 min on 16 vCPUs (AMD EPYC).", "Together these used 5.3 vCPU-hours.", "These runs were for 3 cuts of its faces together."]}}